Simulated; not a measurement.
{"formula": "AgBiO2", "space_group": "P2_1/m", "property": "band gap", "method": {"name": "HSE06, without phonons or spin–orbit coupling, but for the values that name the coupling", "program": "dft", "known_error": "In our tests on 80 compounds of Cu or Ag, HSE06 missed the measured gap by 0.35 eV on average, and was usually too narrow."}, "notes": ["HSE06's band edges were sought on its k-mesh, at points where the ground state's bands lie at or near their edges, and where its own levels pointed to a narrower gap. So a place that symmetry doesn't fix is usually taken from those bands, and is only rough.", "The change that spin–orbit coupling makes to the gap is from HSE06 made self-consistent with it.", "Coordinates of k are in the reciprocal axes of the conventional cell."], "caution": "The crystal's structure or ground state is in some doubt; see the notes after the results.", "values": {"band_gap_eV": 2.22, "gap_type": "indirect", "valence_top_at": "near k = (0.5, 0.35, −0.5)", "conduction_bottom_at": "zone-boundary point k = (0.5, 0, 0)", "least_direct_gap_eV": 2.86, "least_direct_gap_at": "near k = (0.42, 0, −0.05)", "band_gap_with_spin_orbit_eV": 2.15, "least_direct_gap_with_spin_orbit_eV": 2.78}, "structure": {"cell": {"a": 6.559, "b": 3.518, "c": 6.711, "beta": 116.16}, "sites": [["Ag", "2e", 0.0282, 0.25, 0.1793], ["Bi", "2e", 0.4337, 0.25, 0.7368], ["O", "2e", 0.3775, 0.25, 0.3051], ["O", "2e", 0.6827, 0.25, 0.0783]], "relaxed_in": "r²SCAN+rVV10", "starting_structure": "a calculated one from the Materials Project"}, "ground_state": {"method": "r²SCAN+rVV10", "program": "dft", "energy_above_hull_meV_per_atom": 26, "band_gap_eV": 1.46, "band_gap_with_spin_orbit_eV": 1.39, "magnetic_order": "none"}, "notes_on_the_results": {"notes": ["The remaining notes are on the crystal's structure and ground state.", "Learned potentials relaxed some other structures of this formula and put them higher, and DFT didn't calculate them, so one may still be lower."]}, "run_times": {"this_property": ["HSE06 single point with band energies, 2 runs (8 atoms, bands at 3 k-points): 11 s (45 k-points) and 21 s (128 k-points) on 16 vCPUs (AMD EPYC).", "HSE06+SOC single point with band energies (8 atoms, 45 k-points, bands at 3 k-points): 77 s on 16 vCPUs (AMD EPYC).", "Together these used 29 vCPU-minutes."]}}